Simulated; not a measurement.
{"formula": "Ti2Ta4C3As3", "space_group": "C2/c", "property": "Bader charges", "method": {"name": "r²SCAN, with Bader's analysis of the density", "program": "our DFT code", "known_error": "In our tests on over 100 crystals, our DFT code's and VASP's mean charges of an element differed by 0.01 e in the median, and by about 0.3 e at most, in perchlorates, where our DFT code's match a calculation with all the electrons."}, "notes": ["A Bader charge is not an oxidation state: in a salt it's usually smaller, and in an alloy it also counts how the atoms share the space.", "Our own script averages the atoms' charges, and gives any maximum of the density on a bond between two like atoms of a non-metal or metalloid to those atoms.", "Electrons between the atoms, as in an electride, count as an atom's unless the density has a maximum there.", "The values leave out spin–orbit coupling."], "values": {"mean_charges_e": {"Ti": 1.56, "Ta": 1.64, "C": -2.01, "As": -1.21}, "mean_basin_volumes_Å3": {"Ti": 9.0, "Ta": 12.5, "C": 12.4, "As": 20.3}}, "structure": {"cell": {"a": 9.882, "b": 5.71, "c": 12.228, "beta": 105.64}, "sites": [["Ti", "8f", 0.0498, 0.082, 0.9041], ["Ta", "8f", 0.1147, 0.4135, 0.0951], ["Ta", "8f", 0.2199, 0.4181, 0.405], ["C", "4c", 0.25, 0.25, 0], ["C", "8f", 0.0825, 0.2471, 0.5], ["As", "4e", 0, 0.5916, 0.25], ["As", "8f", 0.1625, 0.0792, 0.2502]], "relaxed_in": "r²SCAN", "starting_structure": "a calculated one from the Open Quantum Materials Database"}, "ground_state": {"method": "r²SCAN", "program": "our DFT code", "energy_above_hull_meV_per_atom": 0, "magnetic_order": "none"}, "run_times": {"this_property": ["Our DFT code, r²SCAN single point with Bader charges (24 atoms, 288 k-points): 46 s on 16 vCPUs (Intel Xeon)."]}}